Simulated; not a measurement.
{"formula": "Li2ZrP2", "space_group": "P-3m1", "property": "plasma frequency and Fermi velocity", "method": {"name": "r²SCAN", "program": "The DFT code and BoltzTraP2 26.3.1", "known_error": "In our tests on 28 metals, its plasma frequencies missed the measured ones by 13% in the median and were mostly too high, most of all in the magnets Fe and FeSn, at 1.7 and 2.6 times the measured."}, "notes": ["BoltzTraP2 interpolated the bands from 776 irreducible k-points. The sums over the Fermi surface are at 300 K, without spin–orbit coupling. The plasma frequency is Drude's, unscreened. All electrons are taken to have one mean free path λ, which isn't calculated. Correlations that make electrons heavier are left out."], "caution": "Some of these results are doubtful; see the notes after them.", "values": {"plasma_frequency_eV": 0.68, "rms_fermi_velocity_1e5_m_per_s": 3.12, "resistivity_times_mean_free_path_1e-16_ohm_m2": 370, "lowest_plasma_frequency_eV": 0.36, "highest_plasma_frequency_eV": 0.79, "resistivity_times_mean_free_path_along_best_axis_1e-16_ohm_m2": 288, "resistivity_times_mean_free_path_along_worst_axis_1e-16_ohm_m2": 858}, "structure": {"cell": {"a": 3.866, "c": 6.595}, "sites": [["Li", "2d", "1/3", "2/3", 0.3755], ["Zr", "1a", 0, 0, 0], ["P", "2d", "1/3", "2/3", 0.7736]], "relaxed_in": "r²SCAN", "starting_structure": "a calculated one, made by putting other elements into a structure from the Materials Project or the Crystallography Open Database and relaxing it with the learned potential PET-OMat"}, "ground_state": {"method": "r²SCAN", "program": "dft", "energy_above_hull_meV_per_atom": 0, "magnetic_order": "none"}, "notes_on_the_results": {"notes": ["The plasma frequency is 0.79 eV in the ab plane and 0.36 along c, with a root mean square of 0.68. On their own k-mesh, these sums have 0.031 states per eV and atom at the Fermi level.", "The resistivity times λ is 288 × 10⁻¹⁶ Ω m² in the ab plane and 858 along c, with a harmonic mean of 370.", "In this method it has few carriers, whose number rests on a slight overlap of the bands, so these figures are only rough.", "The remaining notes are on the crystal's structure and ground state.", "The ground state's bands, in r²SCAN, touch or overlap only slightly, and that functional can close a real gap."]}, "run_times": {"this_property": ["r²SCAN single point with band energies, 4 runs (5 atoms, 600 k-points): from 4 s (bands at 107 k-points) to 6 s (bands at 320 k-points) on 4 vCPUs (AMD EPYC), summing to 20 s.", "r²SCAN single point with band energies (5 atoms, 600 k-points, bands at 776 k-points): 5 s on 16 vCPUs (Intel Xeon).", "BoltzTraP2, band interpolation and Boltzmann transport, 3 runs (5 atoms, 4 bands): from 3 s (107 irreducible k-points) to 5 s (776 irreducible k-points) on 4 vCPUs (AMD EPYC), summing to 13 s.", "Together these used 3.5 vCPU-minutes."]}}